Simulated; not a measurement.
{"formula": "SrCa2Ga", "space_group": "Pnma", "property": "Bader charges", "method": {"name": "r²SCAN, with Bader's analysis of the density", "program": "our DFT code", "known_error": "In our tests on over 100 crystals, our DFT code's and VASP's mean charges of an element differed by 0.01 e in the median, and by about 0.3 e at most, in perchlorates, where our DFT code's match a calculation with all the electrons."}, "notes": ["A Bader charge is not an oxidation state: in a salt it's usually smaller, and in an alloy it also counts how the atoms share the space.", "Our own script averages the atoms' charges, and gives any maximum of the density on a bond between two like atoms of a non-metal or metalloid to those atoms.", "Electrons between the atoms, as in an electride, count as an atom's unless the density has a maximum there."], "caution": "The crystal's structure or ground state is in some doubt; see the notes after the results.", "structure": {"cell": {"a": 9.002, "b": 9.539, "c": 6.677}, "sites": [["Sr", "4c", 0.033, 0.25, 0.1023], ["Ca", "8d", 0.1683, 0.0599, 0.6293], ["Ga", "4c", 0.3768, 0.25, 0.922]], "relaxed_in": "r²SCAN", "starting_structure": "a calculated one from the Alexandria database"}, "values": {"mean_charges_e": {"Sr": 1.1, "Ca": 1.04, "Ga": -3.18}, "mean_basin_volumes_Å3": {"Sr": 27.9, "Ca": 23.1, "Ga": 69.2}}, "ground_state": {"method": "r²SCAN", "program": "our DFT code", "energy_above_hull_meV_per_atom": 30, "magnetic_order": "ferromagnetic", "kind_of_order_is_decided_in_this_method": false}, "notes_on_the_results": {"notes": ["The remaining notes are on the crystal's structure and ground state.", "DFT often gives a metal weak moments that the real one lacks, so this one's may not be real."]}, "run_times": {"this_property": ["Our DFT code, r²SCAN single point with Bader charges, 2 runs (16 atoms, 160 k-points, spin-polarised): 41 s to 6.0 min each on 16 vCPUs."]}}